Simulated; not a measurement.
{"material": "amorphous SiO₂/largely crystalline HfO₂ with an oxide layer of 75% Ba and 25% Ge", "family": "dipole layers between amorphous silica and largely crystalline hafnia", "design": {"dopant": "Ba", "codopant": "Ge", "share": 25}, "added_cations_1e14_per_cm2": {"Ba": 5.44, "Ge": 1.81}, "method": "Learned potentials made this structure. NEP89 quenched the two films, and PET-MAD relaxed them, and then, with every mass set to 25 u, melted the middle of the stack at 5000 K, held it at 3200 K for 4.5 ps, cooled it to 1400 K in 9 ps and then to 100 K, and relaxed it. r²SCAN at 500 eV (PAW, Γ point, dipole correction) then relaxed it for up to 12 steps, towards 0.12 eV/Å. Atoms tagged 0 stayed where the potentials put them, and those tagged 2 moved as one body. The undoped stacks' and crystalline oxides' values were calculated beforehand in the DFT code, with the same PAW files. A threshold shift is the vacuum step of a blank, which is the same stack with a layer of HfO₂, less this stack's.", "check_against_measurements": "This method missed its check: for six elements, differences between mean shifts were 0.32 V off, where 0.25 was allowed and predicting no change gives 0.44. That supports a large change's direction, and not its size. The other quantities are unchecked. No measured shift was compared for Ba. No measured shift was compared for Ge.", "limits": "There is no silicon channel, gate metal or fixed charge, and the layer was put at the interface by hand. The potentials have no explicit long-range electrostatics. PET-MAD's energies favour large dipoles more than r²SCAN's do, so it probably exaggerates differences between layers. The slab's free faces can set its gap. The melt's height is fixed by an assumed volume for each oxide, which the added thickness mostly repeats.", "note": "This is one small glass. Its step scatters from glass to glass by 0.6 to 1.2 V, depending on the layer, so only the mean of many is a prediction. A state's shares are as the DFT code divides it among the atoms, and another division would give other shares.", "zero_of_the_shifts": "The blank only adds HfO₂ to HfO₂, which should shift nothing, yet its vacuum step lies 0.26 ± 0.05 V from that of the stack with no layer, for an unknown cause. So the zero of these shifts is unsure by about that much, and those from the blank were mostly more negative than the measured ones.", "threshold_shift_of_all_cells_V": {"mean": -1.152, "standard_error": 0.093, "cells": 126, "mean_from_the_stack_with_no_layer": -0.889}, "r2SCAN": {"vacuum_step_hafnia_less_silica_eV": -0.391, "slab_gap_eV": 3.815, "highest_filled_state_shares": {"Si": 0.03, "O": 0.94, "Hf": 0.02, "Ba": 0.01, "Ge": 0.0}, "lowest_empty_state_shares": {"Si": 0.22, "O": 0.66, "Hf": 0.01, "Ba": 0.07, "Ge": 0.04}, "threshold_shift_V": -1.631, "largest_force_left_eV_per_angstrom": 0.093, "dopants": {"Ba": {"effective_coordination_number": 5.82, "oxygen_bond_angstrom": 2.716, "share_of_its_oxygens_on_Si": 0.59, "share_of_its_oxygens_on_Hf": 0.5}, "Ge": {"effective_coordination_number": 3.89, "oxygen_bond_angstrom": 1.759, "share_of_its_oxygens_on_Si": 0.5, "share_of_its_oxygens_on_Hf": 0.38}}, "Si_O_Si_bridges": 41, "oxygens_on_one_Si": 14, "O_O_bonds": 0}, "structure_from_the_learned_potentials": {"cell_angstrom": [10.5, 10.5, 30.0], "elements": "Si O Si O Si O Si Si O O O Si O Si O O O Si O O O O Si O Si O O O O Si O O O O O O Si Si Si Si Si O O O O O Si O O O O O O O O O Si O O O Si Si O O O Si O Si O O Si Si O O Hf Hf O O Hf O Hf O O O O Hf Hf O Hf O Hf O O Hf O O O O O Hf O Hf O O O O Hf O O O O Hf O O Hf O O Hf Hf O O Hf O Hf Hf O Hf O O O Hf O O O Hf O O O O O O Hf Hf O O O O Ba Ba O O Ge O Ba Ba Ba O O Ge O O Ba", "tags": "010100001111110111111101100110010010111010000111100000100001010011010010121221122121122112221112211121211111221211112211122212121221221222121222111111111111111111", "positions_angstrom": [[3.743, 9.258, 7.581], [4.574, 1.871, 11.472], [0.996, 9.025, 6.74], [3.934, 10.406, 15.374], [5.669, 6.847, 7.747], [3.729, 0.395, 7.795], [1.188, 6.043, 6.42], [9.689, 3.949, 6.189], [4.734, 6.705, 19.153], [0.758, 7.715, 12.622], [6.513, 3.248, 12.492], [8.744, 0.623, 9.49], [1.495, 7.065, 10.254], [1.179, 3.698, 11.148], [6.398, 7.084, 9.172], [3.718, 5.726, 15.024], [5.161, 1.854, 14.218], [6.068, 4.648, 11.779], [0.099, 4.297, 10.116], [8.474, 9.588, 9.588], [4.788, 4.4, 10.827], [5.299, 1.575, 16.852], [3.985, 4.706, 6.542], [0.57, 2.491, 12.013], [5.33, 0.725, 15.447], [5.349, 4.508, 5.616], [6.988, 3.467, 7.45], [9.055, 1.316, 10.932], [2.653, 8.131, 15.863], [10.188, 5.199, 8.855], [9.614, 4.097, 7.816], [1.646, 9.541, 10.902], [8.946, 6.193, 9.139], [3.477, 3.138, 6.78], [1.317, 5.058, 12.105], [4.702, 2.614, 8.862], [5.756, 1.764, 12.672], [0.036, 3.626, 16.263], [4.144, 2.987, 10.363], [4.295, 1.884, 7.477], [9.844, 1.383, 12.35], [2.595, 9.152, 6.432], [4.532, 5.652, 7.792], [8.241, 4.316, 5.484], [0.747, 9.041, 8.35], [2.534, 3.235, 10.392], [1.696, 6.619, 11.816], [7.73, 7.615, 11.359], [0.864, 4.766, 17.051], [8.18, 1.117, 6.445], [0.695, 7.567, 6.073], [9.844, 1.242, 8.455], [0.072, 10.287, 6.252], [0.232, 5.026, 5.603], [6.484, 0.383, 12.435], [2.716, 5.594, 6.017], [6.854, 4.629, 6.298], [5.634, 1.477, 6.665], [7.288, 1.22, 8.856], [8.99, 1.902, 13.566], [9.772, 1.103, 6.803], [1.175, 9.324, 12.462], [5.046, 8.304, 7.245], [3.22, 8.6, 8.974], [7.32, 5.123, 10.874], [7.69, 6.584, 10.157], [6.85, 6.189, 6.808], [1.696, 8.56, 9.6], [0.929, 5.877, 8.031], [10.278, 2.436, 6.005], [3.364, 9.04, 14.746], [7.044, 1.832, 7.36], [6.727, 0.04, 19.271], [3.154, 3.174, 22.504], [5.264, 1.425, 18.951], [1.905, 6.666, 24.09], [6.008, 4.921, 24.514], [2.311, 6.442, 18.384], [2.736, 10.171, 20.342], [0.759, 4.917, 24.516], [1.906, 3.168, 24.09], [4.323, 1.46, 20.814], [8.403, 3.168, 22.504], [6.793, 2.856, 19.181], [1.67, 3.144, 18.879], [9.817, 8.416, 22.986], [7.155, 3.169, 24.091], [4.881, 5.004, 17.212], [2.938, 3.174, 20.457], [0.761, 8.417, 24.51], [4.568, 8.42, 22.986], [5.682, 10.17, 22.7], [4.377, 4.808, 20.836], [5.602, 4.76, 19.109], [1.876, 5.041, 20.613], [0.761, 1.419, 24.513], [8.402, 6.672, 22.504], [9.302, 1.424, 20.776], [5.201, 8.159, 17.171], [5.484, 8.675, 19.067], [3.202, 4.922, 24.462], [8.384, 6.593, 20.272], [0.431, 6.665, 22.7], [7.314, 5.796, 18.289], [4.362, 8.52, 20.849], [1.864, 8.37, 20.27], [8.451, 9.98, 20.281], [9.686, 6.395, 18.52], [0.433, 3.169, 22.7], [3.152, 10.168, 22.502], [8.916, 4.216, 16.347], [9.818, 4.917, 22.987], [9.44, 10.47, 18.631], [7.105, 5.03, 20.636], [0.374, 1.523, 19.071], [1.637, 0.076, 18.634], [8.452, 1.422, 24.462], [1.904, 10.167, 24.087], [3.885, 6.706, 17.015], [1.669, 1.447, 20.752], [4.161, 10.207, 18.849], [9.818, 1.419, 22.986], [6.01, 1.419, 24.516], [7.154, 6.669, 24.089], [8.32, 3.357, 20.428], [3.203, 8.419, 24.461], [3.047, 6.76, 20.365], [3.202, 1.42, 24.455], [9.545, 8.349, 20.834], [8.449, 4.92, 24.459], [4.568, 4.92, 22.987], [9.68, 4.992, 20.837], [8.453, 8.419, 24.462], [8.402, 10.17, 22.505], [0.618, 4.897, 19.056], [5.682, 3.169, 22.702], [3.153, 6.669, 22.504], [6.011, 8.422, 24.513], [8.691, 6.993, 15.793], [0.429, 10.168, 22.7], [0.575, 3.643, 14.776], [4.57, 1.419, 22.984], [7.156, 10.169, 24.091], [5.682, 6.671, 22.699], [4.222, 3.17, 18.856], [6.693, 10.422, 15.377], [0.141, 2.124, 16.922], [3.165, 3.295, 16.187], [0.65, 8.504, 17.657], [7.228, 8.202, 19.953], [5.746, 5.763, 12.94], [8.579, 5.882, 17.081], [2.359, 9.532, 13.537], [6.099, 9.576, 10.309], [9.159, 4.437, 13.484], [8.146, 1.492, 16.785], [4.641, 8.2, 14.046], [9.632, 3.359, 18.96], [4.284, 6.508, 13.614], [3.251, 6.78, 12.214], [10.461, 10.361, 12.718], [7.693, 8.755, 13.799]]}, "structure_after_r2SCAN": {"cell_angstrom": [10.5, 10.5, 30.0], "elements": "Si O Si O Si O Si Si O O O Si O Si O O O Si O O O O Si O Si O O O O Si O O O O O O Si Si Si Si Si O O O O O Si O O O O O O O O O Si O O O Si Si O O O Si O Si O O Si Si O O Hf Hf O O Hf O Hf O O O O Hf Hf O Hf O Hf O O Hf O O O O O Hf O Hf O O O O Hf O O O O Hf O O Hf O O Hf Hf O O Hf O Hf Hf O Hf O O O Hf O O O Hf O O O O O O Hf Hf O O O O Ba Ba O O Ge O Ba Ba Ba O O Ge O O Ba", "tags": "010100001111110111111101100110010010111010000111100000100001010011010010121221122121122112221112211121211111221211112211122212121221221222121222111111111111111111", "positions_angstrom": [[3.743, 9.258, 7.581], [4.584, 1.927, 11.441], [0.996, 9.025, 6.74], [4.208, 10.546, 15.2], [5.669, 6.847, 7.747], [3.729, 0.395, 7.795], [1.188, 6.043, 6.42], [9.689, 3.949, 6.189], [5.094, 6.993, 18.817], [0.914, 7.834, 12.636], [6.618, 3.289, 12.313], [8.751, 0.661, 9.525], [1.448, 7.13, 10.236], [1.223, 3.77, 11.139], [6.398, 7.084, 9.172], [3.877, 5.903, 14.832], [5.345, 1.984, 14.073], [6.115, 4.681, 11.657], [0.096, 4.338, 10.137], [8.494, 9.626, 9.649], [4.796, 4.451, 10.762], [5.633, 1.798, 16.617], [3.985, 4.706, 6.542], [0.641, 2.54, 11.976], [5.6, 0.868, 15.282], [5.349, 4.508, 5.616], [6.988, 3.467, 7.45], [9.108, 1.381, 10.94], [2.922, 8.298, 15.632], [10.188, 5.199, 8.855], [9.614, 4.097, 7.816], [1.664, 9.638, 10.842], [8.946, 6.193, 9.139], [3.477, 3.138, 6.78], [1.416, 5.15, 12.042], [4.702, 2.614, 8.862], [5.858, 1.831, 12.529], [0.357, 3.907, 15.933], [4.143, 3.033, 10.338], [4.295, 1.884, 7.477], [9.913, 1.474, 12.352], [2.595, 9.152, 6.432], [4.532, 5.652, 7.792], [8.241, 4.316, 5.484], [0.747, 9.041, 8.35], [2.544, 3.29, 10.339], [1.774, 6.709, 11.778], [7.771, 7.609, 11.332], [1.213, 5.046, 16.683], [8.18, 1.117, 6.445], [0.695, 7.567, 6.073], [9.844, 1.242, 8.455], [0.072, 10.287, 6.252], [0.232, 5.026, 5.603], [6.588, 0.46, 12.269], [2.716, 5.594, 6.017], [6.854, 4.629, 6.298], [5.634, 1.477, 6.665], [7.288, 1.22, 8.856], [9.076, 2.008, 13.577], [9.772, 1.103, 6.803], [1.284, 9.448, 12.426], [5.046, 8.304, 7.245], [3.22, 8.6, 8.974], [7.36, 5.121, 10.747], [7.708, 6.601, 10.121], [6.85, 6.189, 6.808], [1.696, 8.604, 9.593], [0.929, 5.877, 8.031], [10.278, 2.436, 6.005], [3.61, 9.221, 14.53], [7.044, 1.832, 7.36], [7.146, 0.336, 18.975], [3.598, 3.496, 22.164], [5.699, 1.719, 18.684], [2.349, 6.988, 23.75], [6.453, 5.243, 24.174], [2.646, 6.685, 18.109], [3.172, 10.504, 20.012], [1.203, 5.239, 24.177], [2.35, 3.49, 23.75], [4.738, 1.756, 20.504], [8.848, 3.49, 22.165], [7.208, 3.164, 18.872], [2.085, 3.47, 18.527], [10.261, 8.738, 22.646], [7.6, 3.491, 23.751], [5.27, 5.262, 16.898], [3.338, 3.492, 20.133], [1.205, 8.739, 24.171], [5.012, 8.742, 22.646], [6.127, 10.492, 22.361], [4.8, 5.125, 20.511], [6.014, 5.045, 18.792], [2.286, 5.331, 20.306], [1.205, 1.741, 24.173], [8.847, 6.994, 22.164], [9.734, 1.737, 20.43], [5.539, 8.404, 16.827], [5.891, 8.954, 18.715], [3.646, 5.244, 24.122], [8.798, 6.901, 19.949], [0.875, 6.987, 22.361], [7.665, 6.103, 17.963], [4.81, 8.816, 20.511], [2.311, 8.697, 19.918], [8.871, 10.289, 19.941], [10.056, 6.674, 18.144], [0.878, 3.491, 22.36], [3.596, 10.49, 22.163], [9.229, 4.45, 16.091], [10.262, 5.239, 22.647], [9.852, 10.779, 18.285], [7.532, 5.341, 20.313], [0.778, 1.839, 18.731], [2.074, 0.421, 18.299], [8.897, 1.744, 24.122], [2.348, 10.489, 23.748], [4.224, 6.933, 16.749], [2.082, 1.778, 20.416], [4.59, 10.504, 18.529], [10.262, 1.741, 22.647], [6.454, 1.741, 24.176], [7.598, 6.992, 23.749], [8.751, 3.671, 20.09], [3.647, 8.741, 24.121], [3.455, 7.055, 20.061], [3.646, 1.742, 24.116], [9.97, 8.66, 20.48], [8.894, 5.242, 24.119], [5.012, 5.242, 22.647], [10.115, 5.317, 20.482], [8.897, 8.741, 24.122], [8.846, 10.492, 22.165], [1.04, 5.212, 18.715], [6.126, 3.491, 22.362], [3.597, 6.991, 22.164], [6.455, 8.744, 24.173], [8.939, 7.128, 15.384], [0.873, 10.49, 22.361], [0.725, 3.93, 14.401], [5.014, 1.741, 22.645], [7.6, 10.491, 23.752], [6.126, 6.993, 22.359], [4.632, 3.453, 18.554], [6.967, 10.58, 15.192], [0.544, 2.412, 16.587], [3.497, 3.479, 16.018], [1.051, 8.813, 17.459], [7.678, 8.502, 19.526], [5.841, 5.819, 12.791], [8.926, 6.127, 16.767], [2.548, 9.738, 13.382], [6.075, 9.563, 10.299], [9.172, 4.651, 13.327], [8.518, 1.741, 16.393], [4.829, 8.364, 13.748], [10.045, 3.67, 18.62], [4.42, 6.66, 13.415], [3.355, 6.887, 12.033], [10.546, 10.452, 12.73], [7.899, 8.857, 13.662]]}, "run_times": ["melt and quench of 2 cells with the learned potential PET-MAD, 64 runs (162 atoms): 2,371 to 5,927 s each on 4 vCPUs (AMD EPYC, Intel Xeon).", "r²SCAN relaxation, 126 runs (162 atoms): 121 to 983 s each on 16 vCPUs (AMD EPYC, Intel Xeon).", "HSE06 single point, 4 runs (162 atoms): 377 to 1,024 s each on 16 vCPUs (AMD EPYC, Intel Xeon).", "r²SCAN relaxation (162 atoms): 635 s on 16 vCPUs (AMD EPYC)."]}